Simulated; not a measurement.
{"formula": "Sr4SbAsO", "space_group": "I4mm", "property": "Seebeck coefficient against doping and temperature", "of": {"carriers": "electrons"}, "method": {"name": "Boltzmann equation at a constant relaxation time, on r²SCAN's bands with spin–orbit coupling and without rVV10", "program": "The DFT code and BoltzTraP2 26.3.1", "known_error": "In our only tests with gaps over 1 eV in r²SCAN, on three oxides and TiCoSb, whose gaps reach 2.2 eV, it fell short of all 14 measured coefficients, typically by a third. Our checks add no k-points between the lines that a note describes, so a value can occasionally be off by several times what they show, above all where many bands cross near an edge, as in a supercell."}, "notes": ["Each mass is that of one parabolic band with as many electrons and the same conductivity or Seebeck coefficient.", "The values without an axis are for grains of all orientations side by side.", "While one sign of carrier conducts, the coefficient depends on how the relaxation time changes with energy, and not on its length. The second set of values has scattering in proportion to the density of states, which in doped crystals missed measurements by more, nearly always falling short, and sometimes had the wrong sign.", "Doping only moves the Fermi level in the static crystal's bands, which is crude at 10²¹ per cm³. Phonon drag and polarons are left out, and whether the crystal can be so doped or so heated isn't calculated.", "The remaining notes are on the crystal's structure and ground state.", "The gap in r²SCAN+rVV10 is typically 20 to 30% too narrow, by our tests.", "With spin–orbit coupling a gap in r²SCAN+rVV10 is usually too narrow, so it needn't be nearer the real one than the gap without."], "caution": "Some of these results are doubtful; see the notes after them.", "structure": {"cell": {"a": 4.871, "c": 17.063}, "sites": [["Sr", "2a", 0, 0, 0], ["Sr", "2a", 0, 0, 0.3498], ["Sr", "4b", 0, 0.5, 0.1608], ["Sb", "2a", 0, 0, 0.8039], ["As", "2a", 0, 0, 0.5317], ["O", "2a", 0, 0, 0.1465]], "relaxed_in": "r²SCAN+rVV10", "starting_structure": "a calculated one, made by putting other elements into a structure from the Materials Project or the Crystallography Open Database and relaxing it with the learned potential PET-OMat"}, "values": {"net_doping_per_cm3": [1e+18, 1e+19, 1e+20, 1e+21], "seebeck_coefficient_microvolt_per_K": {"300 K": [-352, -168, -51, null], "600 K": [-447, -254, -100, null], "900 K": [-508, -313, -144, null]}, "seebeck_coefficient_with_scattering_by_density_of_states_microvolt_per_K": {"300 K": [-301, -122, -18, null], "600 K": [-387, -196, -43, null], "900 K": [-439, -244, -72, null]}, "seebeck_coefficient_by_axis_microvolt_per_K": {"a": {"300 K": [-351, -167, -51, null], "600 K": [-446, -254, -101, null], "900 K": [-509, -315, -146, null]}, "c": {"300 K": [-356, -172, -51, null], "600 K": [-448, -254, -87, null], "900 K": [-499, -303, -123, null]}}, "conductivity_over_relaxation_time_1e18_per_ohm_m_s": {"300 K": [0.096, 0.93, 7.4, null], "600 K": [0.085, 0.83, 7.0, null], "900 K": [0.075, 0.74, 6.3, null]}, "conductivity_over_relaxation_time_by_axis_1e18_per_ohm_m_s": {"a": {"300 K": [0.13, 1.2, 9.8, null], "600 K": [0.11, 1.1, 9.3, null], "900 K": [0.1, 0.99, 8.6, null]}, "c": {"300 K": [0.03, 0.29, 2.5, null], "600 K": [0.027, 0.27, 2.3, null], "900 K": [0.024, 0.23, 1.9, null]}}, "undoped_seebeck_coefficient_microvolt_per_K": {"900 K": -304}, "undoped_seebeck_coefficient_with_scattering_by_density_of_states_microvolt_per_K": {"900 K": -675}, "undoped_seebeck_coefficient_by_axis_microvolt_per_K": {"a": {"900 K": -273}, "c": {"900 K": -655}}, "undoped_conductivity_over_relaxation_time_1e18_per_ohm_m_s": {"900 K": 0.0011}, "undoped_conductivity_over_relaxation_time_by_axis_1e18_per_ohm_m_s": {"a": {"900 K": 0.0015}, "c": {"900 K": 0.00027}}, "undoped_carriers_of_each_sign_per_cm3": {"900 K": 1e+16}, "fermi_level_above_the_conduction_band_bottom_eV": {"300 K": [-0.04, 0.04, 0.2, null], "600 K": [-0.14, -0.01, 0.18, null], "900 K": [-0.27, -0.08, 0.15, null]}, "conductivity_mass_in_electron_masses": {"300 K": [0.29, 0.3, 0.38, null], "600 K": [0.33, 0.34, 0.41, null], "900 K": [0.38, 0.38, 0.44, null]}, "seebeck_mass_in_electron_masses": {"300 K": [0.33, 0.34, 0.37, null], "600 K": [0.35, 0.35, 0.39, null], "900 K": [0.37, 0.38, 0.41, null]}, "highest_power_factor_over_relaxation_time_1e10_W_per_m_K2_s": {"300 K": 2.7, "600 K": 7.2, "900 K": 16}, "doping_at_that_power_factor_per_cm3": {"300 K": 2e+19, "600 K": 5e+19, "900 K": 8e+20}, "seebeck_coefficient_at_that_power_factor_microvolt_per_K": {"300 K": -139, "600 K": -135, "900 K": -73}, "with_a_coefficient_of_at_least_100_microvolt_per_K": {"highest_power_factor_over_relaxation_time_1e10_W_per_m_K2_s": {"900 K": 13}, "doping_at_that_power_factor_per_cm3": {"900 K": 1e+20}, "seebeck_coefficient_at_that_power_factor_microvolt_per_K": {"900 K": -127}}, "gap_of_these_bands_eV": 1.37}, "ground_state": {"method": "r²SCAN+rVV10", "program": "dft", "energy_above_hull_meV_per_atom": 0, "magnetic_order": "none"}, "notes_on_the_results": {"notes": ["The bands have a gap of 1.37 eV, against a gap of 1.50 eV without spin–orbit coupling.", "Within 0.3 eV of their bottom, the conduction bands have minima at the zone-boundary point k = (0, 0, 1) (one valley). Here k is in the reciprocal axes of the conventional cell. Valleys with a barrier of under 15 meV between them count as one. Where two bands cross, the interpolation can make the crossing look like a valley.", "The sums count the calculated bands' states within 1.2 eV of the band edges, with BoltzTraP2's limit on the Fermi function's argument (fd._FD_XMAX) set to 60. For the second set, our script finds the mean squared velocity at each energy in bins of 0.005 meV, on up to eight randomly shifted k-meshes.", "BoltzTraP2 interpolated the bands from 172 k-points that symmetry leaves distinct, and misses further points near the edges by about 1 meV. The crystal's lattice planes lie up to 8.5 Å apart, so each k-point near a band edge was put on a line of 12 across the zone, at right angles to those planes. As a check, the sums were repeated with lines of half as many, and with a Fourier series that is smoother from one line to the next, each time with other random shifts. That changes the given tables of Seebeck coefficients and conductivities by 2% or less, with a coefficient's size taken as at least 86 μV/K and at most 500.", "The undoped values hang on the gap, and the coefficient above all on the assumption that electrons and holes have the same relaxation time. At 900 K they hold only for a perfect crystal, since a real one's defects can outnumber so few carriers. At 300 and 600 K so few carriers cross the gap that they aren't given.", "A null Seebeck coefficient at one doping is where the Fermi level would lie over 0.5 eV beyond the gap, which wasn't calculated.", "The highest power factor is sought among the dopings of 10¹⁷ to 10²¹ per cm³ that give the coefficient the carriers' own sign, and leave the Fermi level within 0.5 eV of the gap. At 900 K it is still rising at one of those limits. At 900 K its coefficient is under 100 μV/K in size, so the carriers' own conduction of heat would leave a poor thermoelectric."]}, "run_times": {"this_property": ["r²SCAN single point, 2 runs (7 atoms): 9 s (75 k-points) and 14 s (243 k-points) on 4 vCPUs (AMD EPYC).", "r²SCAN single point with band energies, 6 runs (7 atoms, 75 k-points): from 7 s (bands at 6 k-points) to 19 s (bands at 50 k-points) on 4 vCPUs (AMD EPYC), summing to 62 s.", "r²SCAN+SOC single point with band energies, 3 runs (7 atoms, 75 k-points): from 14 s (bands at 30 k-points) to 17 s (bands at 39 k-points) on 16 vCPUs (AMD EPYC), summing to 45 s.", "r²SCAN+SOC single point with band energies (7 atoms, 75 k-points, bands at 94 k-points): 3.2 min on 4 vCPUs (Intel Xeon).", "BoltzTraP2, band interpolation and Boltzmann transport, 3 runs (7 atoms, 20 bands): from 23 s to 27 s (both of those: 172 irreducible k-points) on 4 vCPUs (AMD EPYC), summing to 73 s.", "BoltzTraP2, band interpolation and search for valleys (7 atoms, 20 bands, 84 irreducible k-points): 2 s on 4 vCPUs (AMD EPYC).", "Together these used 35 vCPU-minutes."]}}